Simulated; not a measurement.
{"material": "amorphous Zr₆₁Sr₃₉ oxynitride with 48% N", "family": "amorphous high-κ oxides", "design": {"base": "Zr", "second": "Sr", "second_percent": 39, "third": null, "third_percent": 0, "fourth": null, "fourth_percent": 0, "nitrogen": 48}, "nominal_atomic_percent": {"N": 27.12, "O": 29.38, "Sr": 16.97, "Zr": 26.54}, "method": "One cell of this glass, which learned potentials quenched from the melt and DFT then relaxed. One cell's values scatter about the glass's. Springs kept the hot anions from pairing. So fast a quench leaves more disorder than a real glass has, and the composition may really crystallise or unmix. VASP then calculated the cells in r²SCAN+rVV10 at one k-point, without spin. A cell counts as relaxed if no force is over 0.15 eV/Å. A learned potential proposes how the ions follow a strain or a field, and directions in which it slides are pinned. That can leave one cell's modulus a fifth too high. The moduli are Voigt's averages, an upper bound. Neighbours are counted within 1.32 times the cation's usual distance to its three nearest anions, and their means are over the cations. The mean bond length averages each kind of bond's median. The formation energy is from the elements' crystals and molecules, whose runs had their own cutoff and k-meshes, with no correction. The electrons' responses are plain r²SCAN's. The spectrum is of independent electrons on a finer mesh, with the empty bands raised by HSE06's shift. Tauc's line is fitted where α is 30,000 to 200,000 per cm, and no gap is given where it ends well below the cells' lowest transitions. The index is at 633 nm, from ε∞ in a finite field, with that spectrum's dispersion.", "check_against_measurements": {"summary": "Against measurements on dense films and bulk glasses of oxides and oxynitrides, this method's mean error, and its root-mean-square error in a change, were: density 1% low and 5% (45 cases); Young's modulus 18% low and 21% (29 cases); index 1% high and 3% (34 cases); dielectric constant κ 3% low and 37% (76 cases); Tauc gap 13% low and 23% (31 cases, and 1 with no value). Over amorphous materials of all sorts, they were 1% high and 2% for 50 bond lengths, and 1% high and 13% for 53 coordination numbers. No formation energy or thermal conductivity was compared.", "properties": {"density": {"bar": "met", "least_change_taken_as_resolved": "12%"}, "Young's modulus": {"bar": "missed, with an error in a change of 21% (23% among films), against a bar of 11% and 64% for predicting no change", "least_change_taken_as_resolved": "26%"}, "refractive index": {"bar": "missed, with an error in a change of 4.1% among films, against a bar of 3.5% and 19% for predicting no change", "least_change_taken_as_resolved": "7%"}, "dielectric constant κ": {"bar": "missed, with an error in a change of 37% (45% among films), against a bar of 15% and 90% for predicting no change", "least_change_taken_as_resolved": "57%"}, "Tauc gap": {"bar": "missed, with an error in a change of 23%, against a bar of 9% and 39% for predicting no change", "least_change_taken_as_resolved": "26%"}, "mean bond length": {"bar": "missed, with an error in a change of 2.7% among films, against a bar of 2% and 22% for predicting no change", "least_change_taken_as_resolved": "4%"}, "mean coordination number": {"bar": "missed, with an error in a change of 13% (15% among films), against a bar of 10% and 69% for predicting no change", "least_change_taken_as_resolved": "17%"}}}, "known_limit": "In the comparison with measurements, five of nine films with much La or Zr had a calculated κ of 1.6 to 1.8 times the measured one, though two of LaLuO₃ had a third too little. So a rise in κ that comes from adding either may not be real.", "atoms_in_the_cell": {"N": 28, "O": 30, "Sr": 18, "Zr": 27}, "density_g_per_cm3": 4.818, "youngs_modulus_gpa": 75.282, "mean_coordination": 5.467, "mean_bond_length_angstrom": 2.323, "formation_energy_ev_per_atom": -2.454, "bulk_modulus_gpa": 82.926, "shear_modulus_gpa": 27.909, "failures": [], "structure_from_the_learned_potential": {"cubic_cell_side_angstrom": 11.978, "positions_angstrom": {"N": [[9.242, 7.568, 4.778], [2.646, 11.209, 6.742], [6.772, 7.589, 8.209], [9.869, 9.964, 2.91], [9.5, 6.127, 2.17], [10.256, 6.863, 7.498], [4.932, 8.675, 6.252], [3.695, 10.257, 9.021], [3.582, 1.956, 4.677], [3.363, 7.204, 8.326], [0.011, 4.605, 9.23], [3.356, 1.246, 8.878], [1.795, 4.423, 3.617], [4.701, 11.489, 4.191], [8.294, 1.963, 11.454], [1.632, 3.356, 6.794], [7.988, 8.283, 0.935], [5.832, 11.657, 7.012], [7.663, 0.507, 2.455], [8.52, 11.814, 5.514], [0.14, 10.905, 8.094], [9.509, 5.539, 10.915], [3.558, 0.851, 1.176], [3.704, 5.734, 5.791], [0.164, 7.253, 3.895], [10.95, 9.674, 5.83], [8.634, 11.106, 11.916], [0.247, 1.451, 9.181]], "O": [[6.865, 10.54, 9.23], [1.303, 1.502, 3.025], [0.485, 7.032, 10.488], [0.958, 6.102, 6.359], [3.318, 10.294, 1.929], [2.835, 4.335, 9.519], [11.26, 8.223, 1.042], [9.257, 0.068, 8.779], [9.894, 2.646, 2.127], [1.363, 10.83, 3.856], [2.948, 6.287, 11.605], [11.179, 0.373, 0.867], [5.495, 4.13, 11.875], [7.151, 4.285, 3.224], [1.871, 10.973, 11.103], [5.563, 0.095, 11.074], [9.499, 2.252, 7.234], [1.126, 4.066, 0.398], [3.144, 7.154, 3.016], [4.567, 9.199, 11.695], [5.129, 4.896, 8.097], [6.712, 1.869, 5.491], [7.15, 9.913, 3.736], [7.04, 5.901, 5.771], [11.916, 0.747, 5.792], [1.509, 8.696, 6.123], [9.995, 8.319, 10.373], [6.719, 1.422, 8.882], [8.227, 9.226, 6.709], [9.862, 4.496, 4.662]], "Sr": [[11.181, 4.321, 6.713], [10.069, 3.077, 9.947], [4.868, 6.033, 10.275], [7.907, 4.37, 0.73], [4.821, 8.986, 3.623], [1.233, 1.596, 0.434], [8.807, 2.405, 4.242], [11.503, 4.474, 2.367], [3.406, 4.978, 1.538], [11.103, 10.305, 11.616], [5.799, 1.78, 0.925], [5.377, 3.849, 5.021], [2.522, 8.412, 10.503], [6.774, 8.894, 10.861], [11.357, 0.127, 3.333], [5.107, 3.05, 9.631], [9.962, 9.658, 8.369], [1.506, 8.812, 2.317]], "Zr": [[9.234, 1.061, 1.031], [7.841, 0.224, 10.367], [4.145, 0.376, 5.964], [5.025, 11.837, 9.02], [8.166, 10.122, 1.814], [7.715, 1.017, 7.062], [1.723, 2.764, 8.657], [8.373, 7.166, 6.755], [10.798, 6.382, 9.513], [3.215, 9.047, 7.256], [11.051, 0.709, 7.699], [8.486, 5.659, 3.925], [1.777, 2.692, 4.705], [5.309, 6.596, 6.997], [1.393, 5.219, 10.78], [3.777, 11.027, 0.065], [0.83, 10.728, 5.889], [9.586, 7.26, 0.166], [6.777, 11.898, 4.209], [1.915, 11.583, 8.944], [10.426, 7.85, 2.952], [2.57, 5.465, 7.444], [3.026, 0.163, 3.019], [11.576, 7.703, 5.862], [6.408, 9.591, 7.415], [9.141, 9.875, 4.915], [2.08, 6.203, 4.444]]}}, "structure_relaxed_by_dft": {"cubic_cell_side_angstrom": 11.918, "positions_angstrom": {"N": [[9.241, 7.514, 4.754], [2.614, 11.194, 6.763], [6.742, 7.556, 8.19], [9.831, 9.917, 2.855], [9.493, 6.056, 2.15], [10.225, 6.827, 7.451], [4.89, 8.635, 6.229], [3.665, 10.245, 9.031], [3.558, 1.902, 4.619], [3.295, 7.197, 8.334], [11.914, 4.583, 9.199], [3.306, 1.276, 8.92], [1.76, 4.351, 3.641], [4.691, 11.393, 4.131], [8.243, 1.992, 11.465], [1.64, 3.349, 6.787], [7.958, 8.21, 0.945], [5.806, 11.611, 6.982], [7.594, 0.501, 2.444], [8.519, 11.771, 5.501], [0.104, 10.883, 8.029], [9.404, 5.482, 10.855], [3.546, 0.846, 1.11], [3.716, 5.706, 5.744], [0.2, 7.215, 3.86], [10.922, 9.633, 5.791], [8.57, 11.052, 11.862], [0.207, 1.461, 9.125]], "O": [[6.863, 10.515, 9.177], [1.304, 1.49, 2.956], [0.433, 7.028, 10.44], [0.988, 6.091, 6.351], [3.328, 10.228, 1.874], [2.812, 4.343, 9.524], [11.25, 8.139, 1.014], [9.184, 0.147, 8.723], [10.021, 2.406, 2.3], [1.385, 10.781, 3.8], [2.885, 6.307, 11.595], [11.131, 0.334, 0.791], [5.409, 4.166, 11.864], [7.125, 4.213, 3.197], [1.833, 10.892, 11.051], [5.569, 0.108, 11.019], [9.443, 2.3, 7.145], [1.103, 4.047, 0.407], [3.155, 7.064, 2.973], [4.621, 9.116, 11.603], [4.998, 4.905, 8.063], [6.65, 1.854, 5.483], [7.128, 9.856, 3.729], [6.985, 5.893, 5.714], [11.913, 0.82, 5.702], [1.537, 8.684, 6.06], [9.873, 8.267, 10.317], [6.675, 1.482, 8.845], [8.179, 9.185, 6.649], [9.826, 4.478, 4.644]], "Sr": [[11.155, 4.317, 6.665], [9.974, 3.045, 9.871], [4.82, 6.134, 10.257], [7.788, 4.38, 0.696], [4.805, 8.91, 3.598], [1.219, 1.569, 0.382], [8.786, 2.385, 4.3], [11.453, 4.37, 2.391], [3.371, 4.915, 1.516], [11.063, 10.209, 11.56], [5.766, 1.781, 0.967], [5.319, 3.806, 4.956], [2.458, 8.395, 10.471], [6.857, 8.815, 10.762], [11.29, 0.169, 3.273], [5.065, 3.095, 9.629], [9.888, 9.648, 8.332], [1.542, 8.716, 2.239]], "Zr": [[9.192, 1.012, 1.047], [7.761, 0.241, 10.339], [4.129, 0.327, 5.9], [4.974, 11.82, 8.965], [8.094, 10.041, 1.812], [7.695, 1.048, 7.065], [1.696, 2.769, 8.665], [8.347, 7.128, 6.71], [10.712, 6.344, 9.464], [3.185, 8.999, 7.252], [10.988, 0.733, 7.623], [8.441, 5.614, 3.886], [1.73, 2.603, 4.716], [5.303, 6.575, 6.938], [1.359, 5.221, 10.744], [3.792, 10.944, 0.014], [0.843, 10.694, 5.817], [9.546, 7.181, 0.176], [6.752, 11.842, 4.207], [1.87, 11.548, 8.922], [10.405, 7.804, 2.918], [2.618, 5.413, 7.426], [3.009, 0.166, 2.96], [11.545, 7.656, 5.827], [6.378, 9.544, 7.402], [9.122, 9.85, 4.882], [2.093, 6.145, 4.428]]}}, "run_times": ["melt and quench on the learned potential PET-MAD-S 1.6 (with VASP's single points, to correct its pressure), 6 runs (97 to 103 atoms): 8,177 to 8,749 s each on 4 vCPUs (AMD EPYC).", "r²SCAN+rVV10 relaxation in VASP, 6 runs (97 to 103 atoms): 322 to 1,553 s each on 16 vCPUs (AMD EPYC, Intel Xeon).", "r²SCAN response to a field in VASP, 4 runs (97 to 103 atoms): 2,065 to 3,685 s each on 16 vCPUs (AMD EPYC, Intel Xeon).", "r²SCAN+rVV10 force constants in VASP, 4 runs (97 to 103 atoms): 1,009 to 1,291 s each on 16 vCPUs (AMD EPYC).", "r²SCAN+rVV10 elastic constants in VASP, 6 runs (97 to 103 atoms): 1,151 to 2,436 s each on 16 vCPUs (AMD EPYC).", "HSE06 levels in VASP, 4 runs (97 to 103 atoms): 272 to 480 s each on 16 vCPUs (AMD EPYC, Intel Xeon).", "r²SCAN optical spectrum in VASP, 4 runs (97 to 103 atoms): 1,164 to 2,558 s each on 16 vCPUs (AMD EPYC)."]}